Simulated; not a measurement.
{"formula": "Sc4CoPt", "space_group": "C2/c", "property": "orbital make-up of the electronic states", "method": {"name": "r²SCAN, with Löwdin's projections of the states", "program": "our DFT code", "known_error": "In our tests on 61 crystals, our DFT code and VASP agreed within 0.05 eV on a centre and 1 point on a share nine times in ten, but another choice of orbitals often changes a share by 10 to 60% of itself, and typically moves a centre by 0.1 eV, or by 0.3 for an early metal's d and 0.7 for a metal's p."}, "notes": ["Our DFT code projects the states on free atoms' orbitals, made orthogonal by Löwdin's method, and our own script averages over energy, so counts and shares are approximate.", "A shell's centre is the mean energy of the middle 80% of its filled states, over all its element's atoms, and its marks are the means around their 10% and 90% points. Its count includes its share of the bonds, so a formally empty shell has one too.", "Energies are from the Fermi level, and states are counted down to −12 eV, or −17 for Sc 3d. A shell may have gaps between its marks, so its centre is a mean and needn't be a level. Weight in a distant band can pull a mark far out, and the centre too.", "Densities of states are of both spins, and are converged to about 5%, except beside narrow peaks and in dips. Those at the Fermi level are averaged over about 0.1 eV, so beside a steep edge they take in its tail.", "The rest of the states lies in shells that aren't named, such as most elements' outer s, or in no orbital, as between the atoms. Most metals' empty p shells aren't projected on, so their neighbours' counts and shares take in part of that weight.", "The d shell of Sc is wide enough to take in part of the neighbours' states, so its weight in the filled states and at the Fermi level can be too high.", "These states are calculated without spin–orbit coupling, which would split Pt 5d.", "The remaining notes are on the crystal's structure and ground state.", "r²SCAN puts the magnetic metals Cr, Fe and Co too low in energy beside many of their compounds, so one that has been made can seem unstable, most of all where that element is among its competing phases.", "r²SCAN can give a metal moments that are too large, or that the real one lacks, and can choose the wrong order."], "values": {"filled_shells": {"Sc 3d": {"electrons_per_atom": 1.8, "centre_eV": -1.85, "lower_mark_eV": -4.2, "upper_mark_eV": -0.3}, "Co 3d": {"electrons_per_atom": 8.0, "centre_eV": -2.01, "lower_mark_eV": -2.7, "upper_mark_eV": -1.2}, "Pt 5d": {"electrons_per_atom": 9.0, "centre_eV": -3.99, "lower_mark_eV": -4.4, "upper_mark_eV": -3.3}}, "states_at_the_fermi_level_per_eV_per_atom": 0.8, "mean_states_per_eV_per_atom_in_ranges_from_the_fermi_level": {"−1.5 to 0 eV": 0.72, "−0.3 to 0 eV": 0.64, "0 to 0.3 eV": 1.05, "0 to 1.5 eV": 1.29}, "shares_at_the_fermi_level_percent": {"Sc 3d": 71, "Co 3d": 6, "Pt 5d": 3, "the rest": 20}, "states_at_the_fermi_level_per_eV_per_atom_of_its_element": {"Sc 3d": 0.86, "Co 3d": 0.31, "Pt 5d": 0.13}}, "structure": {"cell": {"a": 8.156, "b": 12.113, "c": 5.611, "beta": 120.28}, "sites": [["Sc", "8f", 0.1229, 0.1742, 0.0917], ["Sc", "8f", 0.2052, 0.4352, 0.2914], ["Co", "4e", 0, 1.0004, 0.25], ["Pt", "4e", 0, 0.6376, 0.25]], "relaxed_in": "r²SCAN", "starting_structure": "a calculated one from the Alexandria database"}, "ground_state": {"method": "r²SCAN", "program": "our DFT code", "energy_above_hull_meV_per_atom": 62, "magnetic_order": "antiferromagnetic"}, "notes_on_the_results": {"notes": ["Within 1.5 eV of the Fermi level the density of states, per eV and atom and averaged over about 0.1 eV, is highest (1.70) at the upper end of that range. Within 1.5 eV of the Fermi level it is lowest (0.51) at −0.90 eV."]}, "run_times": {"this_property": ["Our DFT code, r²SCAN single point with density of states, 2 runs (24 atoms, 105 k-points, 720-point k-mesh for the density of states, spin-polarised): 6.8 to 11 min each on 16 vCPUs (AMD EPYC)."]}}